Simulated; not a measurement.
{"material": "amorphous Al₄₉Zr₂₀K₁₇B₁₄ oxide", "family": "silicate glasses and oxynitrides", "design": {"base": "Al", "second": "B", "second_percent": 14, "third": "K", "third_percent": 17, "fourth": "Zr", "fourth_percent": 20, "nitrogen": 0}, "nominal_atomic_percent": {"Al": 20.16, "B": 5.76, "K": 7.0, "O": 58.85, "Zr": 8.23}, "method": "The learned potential PET-MAD-S 1.6 cooled 6 melts of about 100 atoms (starting temperature 3500 to 4500 K) at 96 to 120 K/ps, with its pressure corrected to DFT's, to 45% of their starting temperature, and then to 300 K in a few ps. r²SCAN+rVV10 then relaxed each glass's atoms and volume at 0 K. Springs kept the hot anions from pairing. So fast a quench leaves more disorder than a real glass has, and the composition may really crystallise or unmix. VASP then calculated the cells in r²SCAN+rVV10 at one k-point, without spin. A cell counts as relaxed if no force is over 0.15 eV/Å. A learned potential proposes how the ions follow a strain or a field, and directions in which it slides are pinned. That can leave one cell's modulus a fifth too high. The moduli are Voigt's averages, an upper bound. Neighbours are counted within 1.32 times the cation's usual distance to its three nearest anions, and their means are over the cations. The mean bond length averages each kind of bond's median. The formation energy is from the elements' crystals and molecules, whose runs had their own cutoff and k-meshes, with no correction. The electrons' responses are plain r²SCAN's. The spectrum is of independent electrons on a finer mesh, with the empty bands raised by HSE06's shift. Tauc's line is fitted where α is 30,000 to 200,000 per cm, and no gap is given where it ends well below the cells' lowest transitions. The index is at 633 nm, from ε∞ in a finite field, with that spectrum's dispersion.", "check_against_measurements": {"summary": "Against measurements on dense films and bulk glasses of oxides and oxynitrides, this method's mean error, and its root-mean-square error in a change, were: density 1% low and 5% (45 cases); Young's modulus 18% low and 21% (29 cases); index 1% high and 3% (34 cases); dielectric constant κ 3% low and 37% (76 cases); Tauc gap 13% low and 23% (31 cases, and 1 with no value). Over amorphous materials of all sorts, they were 1% high and 2% for 50 bond lengths, and 1% high and 13% for 53 coordination numbers. No formation energy or thermal conductivity was compared.", "properties": {"density": {"bar": "met", "least_change_taken_as_resolved": "12%"}, "Young's modulus": {"bar": "missed, with an error in a change of 21% (23% among films), against a bar of 11% and 64% for predicting no change", "least_change_taken_as_resolved": "26%"}, "refractive index": {"bar": "missed, with an error in a change of 4.1% among films, against a bar of 3.5% and 19% for predicting no change", "least_change_taken_as_resolved": "7%"}, "dielectric constant κ": {"bar": "missed, with an error in a change of 37% (45% among films), against a bar of 15% and 90% for predicting no change", "least_change_taken_as_resolved": "57%"}, "Tauc gap": {"bar": "missed, with an error in a change of 23%, against a bar of 9% and 39% for predicting no change", "least_change_taken_as_resolved": "26%"}, "mean bond length": {"bar": "missed, with an error in a change of 2.7% among films, against a bar of 2% and 22% for predicting no change", "least_change_taken_as_resolved": "4%"}, "mean coordination number": {"bar": "missed, with an error in a change of 13% (15% among films), against a bar of 10% and 69% for predicting no change", "least_change_taken_as_resolved": "17%"}}}, "density_g_per_cm3": {"mean": 3.167, "standard_error": 0.037, "cells": 6}, "youngs_modulus_gpa": {"mean": 79.585, "standard_error": 3.923, "cells": 5}, "refractive_index": {"mean": 1.697, "standard_error": 0.008, "cells": 4}, "static_dielectric_constant": {"mean": 8.968, "standard_error": 0.252, "cells": 4}, "tauc_gap_ev": {"mean": 5.637, "standard_error": 0.055, "cells": 4}, "mean_coordination": {"mean": 5.053, "standard_error": 0.07, "cells": 6}, "mean_bond_length_angstrom": {"mean": 2.128, "standard_error": 0.013, "cells": 6}, "formation_energy_ev_per_atom": {"mean": -3.098, "standard_error": 0.005, "cells": 6}, "reuss_lower_bound_on_youngs_modulus_gpa": 71.344, "neighbours": {"Al": {"O": {"number": 4.281, "median_distance_angstrom": 1.778}}, "B": {"O": {"number": 3.086, "median_distance_angstrom": 1.382}}, "K": {"O": {"number": 7.833, "median_distance_angstrom": 2.941}}, "O": {"Al": {"number": 1.467, "median_distance_angstrom": 1.778}, "B": {"number": 0.306, "median_distance_angstrom": 1.382}, "K": {"number": 0.932, "median_distance_angstrom": 2.941}, "Zr": {"number": 0.83, "median_distance_angstrom": 2.11}}, "Zr": {"O": {"number": 5.98, "median_distance_angstrom": 2.11}}}, "spectrum": {"note": "Near and below the gap it includes the defect states that so fast a quench leaves.", "photon_energy_ev": [4.6, 5.1, 5.6, 6.1, 6.6, 7.1, 7.6, 8.1, 8.6], "epsilon_2": [0.0, 0.001, 0.035, 0.165, 0.669, 1.219, 1.724, 2.089, 2.259]}, "notes_on_the_results": {"remarks": ["Cell 6 gave no elastic constants. They came out unstable, which this method's noise can cause.", "HSE06's highest filled and lowest empty levels at Γ, which may be a defect's, lie 5.30, 5.07, 5.43, 5.23 eV apart in the cells. It puts the six levels on each side of the gap 1.19 eV further apart, on average, than r²SCAN does.", "Tauc's line is fitted to the cells' mean r²SCAN spectrum of independent electrons, raised by that much, where α is 30,000 to 200,000 cm⁻¹. α first reaches 10,000 cm⁻¹ at 5.85 eV and 100,000 cm⁻¹ at 6.60 eV.", "The cells' own indices are 1.687, 1.719, 1.694, 1.690, and those cells' mean density is 3.206 g/cm³."]}, "run_times": ["melt and quench on the learned potential PET-MAD-S 1.6 (with VASP's single points, to correct its pressure), 6 runs (97 to 102 atoms): 3,755 to 4,292 s each on 4 vCPUs (Intel Xeon).", "r²SCAN+rVV10 relaxation in VASP, 6 runs (97 to 102 atoms): 230 to 566 s each on 16 vCPUs (AMD EPYC, Intel Xeon).", "r²SCAN response to a field in VASP, 4 runs (97 to 102 atoms): 965 to 1,286 s each on 16 vCPUs (AMD EPYC, Intel Xeon).", "r²SCAN response to a field in VASP (again, by damped steps, as the Born charges had missed their sum rule) (102 atoms): 3,310 s on 16 vCPUs (AMD EPYC).", "r²SCAN+rVV10 force constants in VASP, 4 runs (97 to 102 atoms): 415 to 644 s each on 16 vCPUs (AMD EPYC, Intel Xeon).", "r²SCAN+rVV10 elastic constants in VASP, 5 runs (97 to 102 atoms): 821 to 1,322 s each on 16 vCPUs (AMD EPYC, Intel Xeon).", "HSE06 levels in VASP, 4 runs (97 to 102 atoms): 180 to 207 s each on 16 vCPUs (AMD EPYC, Intel Xeon).", "r²SCAN optical spectrum in VASP, 4 runs (97 to 102 atoms): 397 to 842 s each on 16 vCPUs (AMD EPYC, Intel Xeon).", "r²SCAN+rVV10 elastic constants in VASP, with no result: 1,066 s on 16 vCPUs (AMD EPYC)."]}